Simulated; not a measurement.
{"formula": "CaPtAu2", "space_group": "P4/mmm", "property": "Bader charges", "method": {"name": "r²SCAN, with Bader's analysis of the density", "program": "our DFT code", "known_error": "In our tests on over 100 crystals, our DFT code's and VASP's mean charges of an element differed by 0.01 e in the median, and by about 0.3 e at most, in perchlorates, where our DFT code's match a calculation with all the electrons."}, "notes": ["A Bader charge is not an oxidation state: in a salt it's usually smaller, and in an alloy it also counts how the atoms share the space.", "Our own script averages the atoms' charges, and gives any maximum of the density on a bond between two like atoms of a non-metal or metalloid to those atoms.", "Electrons between the atoms, as in an electride, count as an atom's unless the density has a maximum there.", "The values leave out spin–orbit coupling."], "values": {"mean_charges_e": {"Ca": 1.39, "Pt": -0.56, "Au": -0.41}, "mean_basin_volumes_Å3": {"Ca": 11.1, "Pt": 21.0, "Au": 20.5}}, "structure": {"cell": {"a": 4.202, "c": 4.14}, "sites": [["Ca", "1a", 0, 0, 0], ["Pt", "1c", 0.5, 0.5, 0], ["Au", "2e", 0, 0.5, 0.5]], "relaxed_in": "r²SCAN", "starting_structure": "a calculated one from the Alexandria database"}, "ground_state": {"method": "r²SCAN", "program": "our DFT code", "energy_above_hull_meV_per_atom": 99, "magnetic_order": "none"}, "run_times": {"this_property": ["Our DFT code, r²SCAN single point with Bader charges (4 atoms, 2,662 k-points): 12 s on 4 vCPUs (AMD EPYC)."]}}